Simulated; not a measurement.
{"subject": "A step of wet etching: the Si–Si bond of SiH(OSiH₃)(SiH₃)–SiH₃, attacked in water by H₂SO₅, as an oxidant, with 3 further water molecules", "context": "The cluster is a free molecule that stands for one site of silicon's native oxide, with no lattice to hold it. The etchant is met in sulfuric acid with H₂O₂. Clusters and etchants are crossed systematically, so this needn't be a workable etch, and one step's rate isn't a film's etch rate.", "cluster_smiles": "[SiH3]O[SiH:1]([SiH3])[SiH3:2]", "etchant_smiles": "[OH:3][O:4]S(O)(=O)=O", "numbered_atoms": "1 is the centre, 2 leaves it, and 3 or an atom like it attacks, and parts from 4. Protons on N, O, S and halogens are free to move, so the names are of the starting forms.", "total_charge": 0, "method": {"search": "A learned potential (OrbMol-v2), with a correction for the solvent that we fitted to DFT, searched at random for the complexes, intermediates and saddles, with protons passing directly or by way of the other molecules. It kept only paths on which the named etchant breaks the named bond, though a water may bind the centre too, and which leave the cluster's other bonds whole. So an attack by another of the molecules, on another bond or on a capping group may be faster. Most of that search ran on a quicker network that we taught to copy the potential, which then refined the lowest. All structures are closed shells, so no path by way of radicals, or of the solid's own electrons and holes, was searched.", "structures_and_vibrations": "B3LYP-D4 in PySCF, in a C-PCM continuum of water with SMD's radii (but at least 2 Å for metals), then converged the lowest candidates, followed each saddle downhill to both its ends by relaxations in short steps, and gave the vibrations, by differences of its forces. Its basis is def2-SVP on H to F, and def2-TZVP on heavier atoms without the main groups' f functions, with diffuse functions on N, chalcogens and halogens. Every structure, vibration and energy here is from DFT or beyond. ", "energies": "Final energies are single points by PySCF, in the def2-TZVPD basis with density fitting, in SMD's continuum of water at 25 °C, with SMD18's radii for Br and I and at least 2 Å for each metal. Elements past Kr have def2's scalar-relativistic core potentials, and there is no other relativity, no spin–orbit coupling and no counterpoise correction. The second continuum is C-PCM, with 1.2 times the van der Waals radii (1.32 Å for H, and at least 2.4 Å for metals) and no surface tensions. The values in a vacuum are on the same structures. There most ions with two or more negative charges don't bind their last electrons, which only the basis holds in. CCSD(T) is a composite estimate of its basis limit in a vacuum, with ωB97M-V's solvation energy added: Hartree–Fock in quadruple zeta, MP2's correlation extrapolated from triple and quadruple zeta (both by PySCF), and Psi4's DLPNO-CCSD(T) less its local MP2 in triple zeta, with its normal cut-offs, but for a tight one on pairs and looser ones on triples. The bases are jun-cc-pV(n+d)Z for H, B to F and Al to Cl, cc-pwCVnZ for the d block, and aug-cc-pwCVnZ less its highest diffuse shell for the heavier p block, with core potentials from Cu on. The d block's outer cores and the heavier p block's d shells are correlated, and other cores are frozen. On 14 small reactions of ours, the local approximation was 0.014 eV (0.6% of their mean size) from canonical CCSD(T) on average, and at most 0.04 eV (3%), and bound every complex a little too weakly.", "charges_and_bond_orders": "Charges, Wiberg's bond orders (both in intrinsic atomic orbitals) and frontier levels are ωB97M-V's in SMD. Atoms are numbered by their lines in that point's own structure, and angles are in degrees.", "free_energies": "A free energy adds to each method's energy the zero-point and thermal terms of a rigid rotor and harmonic oscillator, with Grimme's free-rotor entropy for soft modes, at 1 mol/L. Each state is the lowest arrangement that was found for it, with no symmetry number or entropy of conformers, so values are for one bond. Changes of conformer and of hydrogen bonds, the moves of protons away from an intermediate's centre or within the reactants' and products' complexes, and a metal's uptake of water are all taken to be fast.", "barriers_and_rates": "The barrier is the largest rise in free energy along the path, from the separate reactants, their complex, or any intermediate that is reached before that rise's top. B3LYP-D4, with estimated thermal terms, judges which minima off the path are so reached. But where such a minimum seemed deep enough to raise the barrier, and its way in lay within about 30 kJ/mol of that top, ωB97M-V at 25 °C settles it for all methods. Every method's barrier is along the path that is lowest by ωB97M-V, which needn't be its own lowest. Rates are Eyring's, with no tunnelling or recrossing. The continuum is that of pure water at 25 °C at every temperature, which is a rough stand-in for a hot or concentrated bath, and its own entropy is counted in the energy. Bringing molecules together costs a gas's entropy here, so a barrier from the separate reactants probably grows too fast with temperature, by roughly 15 kJ/mol in 100 K, and these rates give no reliable activation energy."}, "known_errors": "These calculations missed their check against measurements, in every method. On 31 measured rates of molecules in water, ωB97M-V's barriers are 13 kJ/mol (17%) off on average, which is over a hundredfold in rate. It orders 49 of 53 clearly different pairs of molecules' rates rightly, but its differences are about as far off as the measured ones are large. Against 19 etch rates of Si, Ge and their compounds, each taken as one site's barrier, it's 27 kJ/mol (30%) off, and orders only 16 of 21 clear pairs rightly, so it doesn't predict selectivities. Its 22 activation energies are 30 kJ/mol (51%) too low on average. No molecule tested an oxidation, fluoride's attack on Si, or any bond of Si or Ge but Si–O, and nothing tested HfO₂, ZrO₂, a low-k film or any III–V compound but AlN. For Si–Si and Si–H bonds, ωB97M-V's barriers are 4 kJ/mol (5%) off on average against five etch rates of silicon, in baths with no oxidant. In our oxidations by peroxides, ωB97M-V is on average 14 kJ/mol (about 12% of the barrier) above CCSD(T) at 100 highest saddles whose O–O is over 1.7 Å, by up to 49, but on average level with it at 292 shorter ones. So a barrier with a long O–O is probably too high, and its choice between two mechanisms with unlike O–O lengths is unreliable. The products' complex is the lowest oxidised form that was found, which may lie further steps beyond the last saddle. In our own tests, three new searches in place of the one, with an earlier and less thorough way of following them up, moved 102 barriers by 4 kJ/mol (6%) on average, 13 of them by over 10, and by at most 26. Converging and vibrating the structures again in a triple-zeta basis on every atom moved 21 smaller cases' barriers by 1.2 kJ/mol (1.4%) on average, and by at most 4. The forces leave out the grid's response. Adding it, on a finer grid, moved 34 structures' free energies by 0.3 kJ/mol on average (0.4% of a typical barrier), and by at most 3.", "separate_reactants": {"about": "The zero of every level is the cluster alone at 1 mol/L, and the etchant together with its waters at 1 mol/L, each in the continuum. That leaves out the coming together of HSO₅⁻ and H₃O⁺ from a dilute bath, whose free energy is +20 kJ/mol by ωB97M-V at 1 mol/L, from three waters round each.", "cluster": {"centre": "Si3", "centre's_charge": 0.69, "centre's_neighbours": [{"atoms": "Si3–Si5", "group": "SiH₃, which leaves", "length_ang": 2.353, "bond_order": 0.96, "charge": 0.36}, {"atoms": "Si3–O2", "group": "O(Si)", "length_ang": 1.66, "bond_order": 0.72, "charge": -1.01, "hydrogen_bonds_accepted": 0, "angle_from_the_leaving_atom": 110}, {"atoms": "Si3–Si4", "group": "SiH₃", "length_ang": 2.354, "bond_order": 0.96, "charge": 0.35, "angle_from_the_leaving_atom": 111}, {"atoms": "Si3–H9", "group": "H", "length_ang": 1.487, "bond_order": 0.92, "charge": -0.14, "angle_from_the_leaving_atom": 110}], "highest_filled_eV": -9.36, "lowest_empty_eV": 0.817}, "etchant_with_its_waters": {"molecules": "HSO₅⁻ + H₃O⁺ + 2 H₂O", "highest_filled_eV": -10.793}}, "mechanism": "oxidation in several steps", "lowest_path_found": [{"point": "the reactants' complex", "molecules": "HSO₅⁻ + Si₄H₁₀O + H₃O⁺ + 2 H₂O", "free_energy_at_25_C_kJ_per_mol": {"ωB97M-V": 30.0, "PBE0-D3(BJ)": 28.4, "r²SCAN-D4": 30.0, "LC-ωPBE-D3(BJ)": 26.6, "ωB97M-V in C-PCM": 32.7}, "energy_without_thermal_terms_by_ωB97M-V_kJ_per_mol": -26.4, "centre": "Si3", "centre's_charge": 0.63, "centre's_neighbours": [{"atoms": "Si3–Si5", "group": "SiH₃, which leaves", "length_ang": 2.358, "bond_order": 0.96, "charge": 0.38}, {"atoms": "Si3–O2", "group": "O(Si)", "length_ang": 1.688, "bond_order": 0.69, "charge": -0.98, "hydrogen_bonds_accepted": 1, "angle_from_the_leaving_atom": 111}, {"atoms": "Si3–Si4", "group": "SiH₃", "length_ang": 2.355, "bond_order": 0.98, "charge": 0.39, "angle_from_the_leaving_atom": 114}, {"atoms": "Si3–H18", "group": "H", "length_ang": 1.492, "bond_order": 0.92, "charge": -0.14, "angle_from_the_leaving_atom": 108}]}, {"point": "saddle 1", "what": "Between the two ends of its descents, Si3–O6 forms and H29 moves from O6 to O13.", "unstable_mode_per_cm": "118i", "that_mode_mostly_changes": ["Si3–O6", "O6–H29"], "free_energy_at_25_C_kJ_per_mol": {"ωB97M-V": 104.5, "PBE0-D3(BJ)": 103.6, "r²SCAN-D4": 101.1, "LC-ωPBE-D3(BJ)": 103.9, "ωB97M-V in C-PCM": 98.8}, "energy_without_thermal_terms_by_ωB97M-V_kJ_per_mol": 56.3, "centre": "Si3", "centre's_charge": 0.62, "centre's_neighbours": [{"atoms": "Si3–Si5", "group": "SiH₃, which leaves", "length_ang": 2.346, "bond_order": 0.97, "charge": 0.42}, {"atoms": "Si3–O2", "group": "OH(Si)", "length_ang": 1.779, "bond_order": 0.56, "charge": -0.82, "hydrogen_bonds_accepted": 0, "angle_from_the_leaving_atom": 111}, {"atoms": "Si3–Si4", "group": "SiH₃", "length_ang": 2.339, "bond_order": 0.97, "charge": 0.41, "angle_from_the_leaving_atom": 124}, {"atoms": "Si3–O6", "group": "O(O)", "length_ang": 2.358, "bond_order": 0.16, "charge": -0.51, "hydrogen_bonds_accepted": 1, "angle_from_the_leaving_atom": 77}, {"atoms": "Si3–H18", "group": "H", "length_ang": 1.506, "bond_order": 0.85, "charge": -0.18, "angle_from_the_leaving_atom": 104}], "other_changing_bonds": [{"atoms": "O6–H29", "length_ang": 1.353, "bond_order": 0.3}, {"atoms": "O13–H29", "length_ang": 1.099, "bond_order": 0.54}]}, {"point": "intermediate 1", "what": "an adduct", "molecules": "Si₄H₁₁SO₆⁻ + H₃O⁺ + 2 H₂O", "free_energy_at_25_C_kJ_per_mol": {"ωB97M-V": 88.0, "PBE0-D3(BJ)": 84.6, "r²SCAN-D4": 80.2, "LC-ωPBE-D3(BJ)": 90.1, "ωB97M-V in C-PCM": 86.4}, "energy_without_thermal_terms_by_ωB97M-V_kJ_per_mol": 34.1, "centre": "Si3", "centre's_charge": 0.71, "centre's_neighbours": [{"atoms": "Si3–Si5", "group": "SiH₃, which leaves", "length_ang": 2.358, "bond_order": 0.92, "charge": 0.37}, {"atoms": "Si3–O2", "group": "OH(Si)", "length_ang": 1.829, "bond_order": 0.49, "charge": -0.81, "hydrogen_bonds_accepted": 0, "angle_from_the_leaving_atom": 121}, {"atoms": "Si3–Si4", "group": "SiH₃", "length_ang": 2.345, "bond_order": 0.95, "charge": 0.36, "angle_from_the_leaving_atom": 123}, {"atoms": "Si3–O6", "group": "O(O)", "length_ang": 1.862, "bond_order": 0.43, "charge": -0.52, "hydrogen_bonds_accepted": 1, "angle_from_the_leaving_atom": 88}, {"atoms": "Si3–H18", "group": "H", "length_ang": 1.544, "bond_order": 0.74, "charge": -0.24, "angle_from_the_leaving_atom": 91}], "imaginary_modes_counted_as_real_per_cm": ["23i"]}, {"point": "saddle 2", "what": "Between the two ends of its descents, Si5–O6 forms, Si3–Si5 breaks, O6–O7 breaks and H26 moves from O2 to O9.", "unstable_mode_per_cm": "458i", "that_mode_mostly_changes": ["O6–O7", "Si5–O6"], "free_energy_at_25_C_kJ_per_mol": {"ωB97M-V": 108.9, "PBE0-D3(BJ)": 94.6, "r²SCAN-D4": 71.9, "LC-ωPBE-D3(BJ)": 121.6, "ωB97M-V in C-PCM": 108.8}, "energy_without_thermal_terms_by_ωB97M-V_kJ_per_mol": 56.0, "centre": "Si3", "centre's_charge": 0.78, "centre's_neighbours": [{"atoms": "Si3–Si5", "group": "SiH₃, which leaves", "length_ang": 2.408, "bond_order": 0.79, "charge": 0.39}, {"atoms": "Si3–O2", "group": "OH(Si)", "length_ang": 1.819, "bond_order": 0.49, "charge": -0.83, "hydrogen_bonds_accepted": 0, "angle_from_the_leaving_atom": 125}, {"atoms": "Si3–Si4", "group": "SiH₃", "length_ang": 2.343, "bond_order": 0.95, "charge": 0.36, "angle_from_the_leaving_atom": 123}, {"atoms": "Si3–O6", "group": "O(O)", "length_ang": 1.775, "bond_order": 0.53, "charge": -0.54, "hydrogen_bonds_accepted": 1, "angle_from_the_leaving_atom": 78}, {"atoms": "Si3–H18", "group": "H", "length_ang": 1.533, "bond_order": 0.75, "charge": -0.23, "angle_from_the_leaving_atom": 88}], "other_changing_bonds": [{"atoms": "O2–H26", "length_ang": 1.048, "bond_order": 0.59}, {"atoms": "Si5–O6", "length_ang": 2.675, "bond_order": 0.12}, {"atoms": "O6–O7", "length_ang": 1.617, "bond_order": 0.78}, {"atoms": "O9–H26", "length_ang": 1.451, "bond_order": 0.22}]}, {"point": "the products' complex", "molecules": "Si₄H₁₀O₂ + HSO₄⁻ + H₃O⁺ + 2 H₂O", "free_energy_at_25_C_kJ_per_mol": {"ωB97M-V": -505.6, "PBE0-D3(BJ)": -482.2, "r²SCAN-D4": -485.8, "LC-ωPBE-D3(BJ)": -501.2, "ωB97M-V in C-PCM": -505.0}, "energy_without_thermal_terms_by_ωB97M-V_kJ_per_mol": -571.5, "centre": "Si3", "centre's_charge": 1.19, "centre's_neighbours": [{"atoms": "Si3–Si5", "group": "SiH₃(O), which leaves", "length_ang": 3.114, "bond_order": 0, "charge": 1.01}, {"atoms": "Si3–O2", "group": "O(Si)", "length_ang": 1.662, "bond_order": 0.71, "charge": -0.99, "hydrogen_bonds_accepted": 1}, {"atoms": "Si3–Si4", "group": "SiH₃", "length_ang": 2.349, "bond_order": 0.94, "charge": 0.35}, {"atoms": "Si3–O6", "group": "O(Si)", "length_ang": 1.654, "bond_order": 0.72, "charge": -0.99, "hydrogen_bonds_accepted": 1}, {"atoms": "Si3–H18", "group": "H", "length_ang": 1.48, "bond_order": 0.88, "charge": -0.17}]}], "barrier": {"at_25_C_kJ_per_mol": {"ωB97M-V": 108.9, "PBE0-D3(BJ)": 103.6, "r²SCAN-D4": 101.1, "LC-ωPBE-D3(BJ)": 121.6, "ωB97M-V in C-PCM": 108.8}, "range_over_the_methods_kJ_per_mol": 20.5, "that_range_as_percent_of_ωB97M-V's_barrier": 19, "by_ωB97M-V_it_runs": "from the separate reactants to saddle 2", "its_parts_by_ωB97M-V_kJ_per_mol": {"energy_in_a_vacuum": -0.6, "the_continuum": 56.5, "zero_point_energy": -2.3, "thermal_enthalpy": 0.4, "minus_T_times_entropy": 54.8}, "the_same_rise_by_the_structures'_B3LYP-D4_kJ_per_mol": 97.6}, "rates": [{"celsius": 25, "barrier_by_ωB97M-V_kJ_per_mol": 108.9, "log10_of_the_rate_per_second_with_1_mol_per_L_of_etchant_with_its_parts_together": {"ωB97M-V": -6.3, "PBE0-D3(BJ)": -5.4, "r²SCAN-D4": -4.9, "LC-ωPBE-D3(BJ)": -8.5, "ωB97M-V in C-PCM": -6.3}}, {"celsius": 80, "barrier_by_ωB97M-V_kJ_per_mol": 119.3, "log10_of_the_rate_per_second_with_1_mol_per_L_of_etchant_with_its_parts_together": {"ωB97M-V": -4.8, "PBE0-D3(BJ)": -4.0, "r²SCAN-D4": -3.6, "LC-ωPBE-D3(BJ)": -6.7, "ωB97M-V in C-PCM": -4.8}}, {"celsius": 130, "barrier_by_ωB97M-V_kJ_per_mol": 128.8, "log10_of_the_rate_per_second_with_1_mol_per_L_of_etchant_with_its_parts_together": {"ωB97M-V": -3.8, "PBE0-D3(BJ)": -3.0, "r²SCAN-D4": -2.7, "LC-ωPBE-D3(BJ)": -5.4, "ωB97M-V in C-PCM": -3.8}}], "another_path": {"mechanism": "oxidation in one step", "points": ["the reactants' complex", {"point": "saddle 3", "what": "Between the two ends of its descents, Si3–O6 forms, Si5–O6 forms, Si3–Si5 breaks, O6–O7 breaks, H28 moves from O6 to O13 and H32 moves from O14 to O11.", "unstable_mode_per_cm": "554i", "that_mode_mostly_changes": ["O6–O7", "Si3–O6", "Si5–O6"], "free_energy_at_25_C_kJ_per_mol": {"ωB97M-V": 120.0, "PBE0-D3(BJ)": 101.2, "r²SCAN-D4": 70.2, "LC-ωPBE-D3(BJ)": 134.7, "ωB97M-V in C-PCM": 127.9}, "energy_without_thermal_terms_by_ωB97M-V_kJ_per_mol": 67.7, "centre": "Si3", "centre's_charge": 0.78, "centre's_neighbours": [{"atoms": "Si3–Si5", "group": "SiH₃, which leaves", "length_ang": 2.429, "bond_order": 0.79, "charge": 0.4}, {"atoms": "Si3–O2", "group": "O(Si)", "length_ang": 1.676, "bond_order": 0.67, "charge": -0.99, "hydrogen_bonds_accepted": 1, "angle_from_the_leaving_atom": 121}, {"atoms": "Si3–Si4", "group": "SiH₃", "length_ang": 2.392, "bond_order": 0.87, "charge": 0.31, "angle_from_the_leaving_atom": 93}, {"atoms": "Si3–O6", "group": "OH(O)", "length_ang": 2.041, "bond_order": 0.3, "charge": -0.41, "hydrogen_bonds_accepted": 0, "angle_from_the_leaving_atom": 70}, {"atoms": "Si3–H18", "group": "H", "length_ang": 1.482, "bond_order": 0.9, "charge": -0.15, "angle_from_the_leaving_atom": 120}], "other_changing_bonds": [{"atoms": "Si5–O6", "length_ang": 2.594, "bond_order": 0.13}, {"atoms": "O6–O7", "length_ang": 1.65, "bond_order": 0.74}, {"atoms": "O6–H28", "length_ang": 1.033, "bond_order": 0.64}, {"atoms": "O11–H32", "length_ang": 1.513, "bond_order": 0.18}, {"atoms": "O13–H28", "length_ang": 1.54, "bond_order": 0.19}, {"atoms": "O14–H32", "length_ang": 1.028, "bond_order": 0.64}], "other_imaginary_modes_counted_as_real_per_cm": ["59i"]}, "the products' complex"], "barrier_at_25_C_kJ_per_mol": {"ωB97M-V": 120.0, "PBE0-D3(BJ)": 101.2, "r²SCAN-D4": 70.2, "LC-ωPBE-D3(BJ)": 134.7, "ωB97M-V in C-PCM": 127.9}}, "net_reaction": {"about": "That bond's reaction with the neutral reagent, between separate molecules in the continuum with no explicit water, each at 1 mol/L but for water, which is pure. The path's own products may differ from these, as by taking up water. Against eight measured equilibria, ωB97M-V's net reactions are 28 kJ/mol (109%) too favourable for the four in which HF replaces a borate's OH, and 6 (47%) off on average for the rest.", "smiles": "O=S(=O)(O)OO + [SiH3]O[SiH]([SiH3])[SiH3] >> O=S(=O)(O)O + [SiH3]O[SiH]([SiH3])O[SiH3]", "free_energy_at_25_C_kJ_per_mol": {"ωB97M-V": -550.3, "PBE0-D3(BJ)": -523.1, "r²SCAN-D4": -529.8, "LC-ωPBE-D3(BJ)": -542.6, "CCSD(T)": -557.0, "ωB97M-V in C-PCM": -551.5}, "energy_without_thermal_terms_by_ωB97M-V_kJ_per_mol": -555.3}, "other_saddles_or_held_points": {"about": "These are the structures' own B3LYP-D4 energies, with no thermal terms, above the reactants' complex. None is on the paths above.", "list": [{"between": ["the products' complex", "an adduct"], "is_a_saddle": true, "energy_kJ_per_mol": 87.7, "changing_bonds_ang": ["Si–Si 2.41", "Si–O 1.80", "Si–O 2.73", "O–O 1.60", "O–H 1.56", "O–H 1.02"]}]}, "starts_in_the_search": 7334, "series": ["SiH–SiH₃, with SiH₃ or OSiH₃ on the centre, in which what changes is the number of OSiH₃ groups on the centre", "SiH(OSiH₃)(SiH₃)–SiH₃ with each etchant"], "structures_ang": {"the separate cluster": ["Si -1.988 0.115 1.607", "O -0.361 0.259 1.408", "Si 0.910 0.146 0.347", "Si 0.977 -1.999 -0.621", "Si 0.717 1.803 -1.314", "H -2.421 -1.257 1.243", "H -2.692 1.095 0.742", "H -2.300 0.384 3.029", "H 2.152 0.371 1.133", "H 2.162 -2.101 -1.514", "H 1.068 -3.056 0.421", "H -0.248 -2.240 -1.430", "H 0.690 3.165 -0.717", "H -0.537 1.604 -2.089", "H 1.871 1.711 -2.247"], "the reactants' complex": ["Si -0.068 2.688 -0.859", "O -0.861 1.223 -0.813", "Si -1.611 0.314 -2.021", "Si -3.494 -0.805 -1.159", "Si -0.061 -1.095 -3.104", "O -0.877 0.170 1.707", "O -1.397 -1.128 1.370", "S -0.143 -2.182 1.066", "O 0.636 -2.242 2.294", "O -0.898 -3.373 0.757", "O 0.580 -1.598 -0.054", "O 2.514 1.474 2.121", "O 2.666 0.145 0.004", "O 1.657 -0.178 3.792", "H 0.300 3.011 0.537", "H -0.970 3.722 -1.416", "H 1.145 2.571 -1.702", "H -2.095 1.311 -3.020", "H -3.196 -2.205 -0.778", "H -4.518 -0.827 -2.240", "H -4.052 -0.074 0.007", "H 1.329 -0.663 -2.812", "H -0.236 -2.520 -2.734", "H -0.281 -0.979 -4.573", "H 1.898 -0.474 -0.044", "H 1.286 -0.931 3.273", "H 2.559 0.966 1.199", "H -0.871 0.612 0.818", "H 1.861 2.192 2.042", "H 2.664 0.642 -0.829", "H 2.158 0.791 2.845", "H 2.375 -0.554 4.326"], "saddle 1": ["Si -0.411 -4.044 -0.800", "O -0.281 -2.435 -0.188", "Si 1.267 -1.653 0.206", "Si 2.161 -0.397 -1.554", "Si 1.339 -0.975 2.450", "O -0.148 0.233 0.240", "O -1.184 0.424 -0.763", "S -2.631 0.027 -0.131", "O -2.458 -1.377 0.308", "O -2.900 0.904 0.992", "O -3.498 0.182 -1.274", "O -1.889 3.497 1.251", "O 0.461 2.577 0.609", "O 1.130 3.601 -1.717", "H 0.492 -4.121 -1.962", "H -1.834 -4.165 -1.166", "H -0.020 -4.974 0.275", "H 2.000 -2.968 0.191", "H 3.311 -1.092 -2.193", "H 1.112 -0.180 -2.582", "H 2.631 0.917 -1.049", "H 2.502 -1.617 3.119", "H 1.459 0.495 2.600", "H 0.092 -1.439 3.111", "H 1.893 3.125 -2.082", "H -1.203 -1.948 0.041", "H -2.366 2.640 1.202", "H -1.987 3.793 2.170", "H 0.230 1.514 0.459", "H 0.715 2.969 -0.285", "H -0.409 3.012 0.893", "H 0.425 3.474 -2.372"], "intermediate 1": ["Si -0.449 -4.139 -0.398", "O -0.593 -2.449 -0.105", "Si 0.868 -1.361 0.060", "Si 1.737 -0.517 -1.947", "Si 1.800 -0.885 2.173", "O -0.354 0.009 0.372", "O -1.208 0.311 -0.791", "S -2.789 0.081 -0.401", "O -2.864 -1.323 0.029", "O -3.109 1.003 0.673", "O -3.414 0.358 -1.671", "O -2.025 3.556 0.706", "O 0.265 2.478 0.977", "O 2.014 3.405 -0.667", "H 0.315 -4.332 -1.642", "H -1.856 -4.566 -0.544", "H 0.195 -4.767 0.768", "H 1.653 -2.689 -0.017", "H 1.467 0.922 -2.201", "H 3.211 -0.724 -1.937", "H 1.188 -1.293 -3.095", "H 3.271 -1.057 2.025", "H 1.538 0.449 2.771", "H 1.317 -1.923 3.127", "H 1.929 3.013 -1.552", "H -1.537 -2.045 -0.030", "H -2.567 2.736 0.701", "H -2.319 4.057 1.484", "H 0.087 1.506 0.763", "H 0.937 2.846 0.297", "H -0.634 2.978 0.877", "H 1.925 4.362 -0.805"], "saddle 2": ["Si -0.544 -4.033 -0.689", "O -0.580 -2.344 -0.373", "Si 0.891 -1.397 0.123", "Si 2.166 -0.692 -1.713", "Si 1.465 -0.830 2.392", "O -0.141 0.015 0.426", "O -1.049 0.551 -0.800", "S -2.598 0.336 -0.448", "O -2.761 -1.128 -0.305", "O -2.891 1.029 0.796", "O -3.249 0.877 -1.621", "O -1.667 3.390 1.542", "O 0.599 2.543 0.799", "O 1.064 3.543 -1.521", "H 0.501 -4.274 -1.700", "H -1.898 -4.315 -1.206", "H -0.276 -4.745 0.574", "H 1.555 -2.760 0.350", "H 1.939 0.725 -2.097", "H 3.607 -0.867 -1.386", "H 1.864 -1.545 -2.896", "H 2.904 -1.203 2.498", "H 1.296 0.550 2.910", "H 0.675 -1.760 3.244", "H 1.452 2.857 -2.091", "H -1.513 -1.867 -0.362", "H -2.212 2.598 1.326", "H -1.746 3.508 2.502", "H 0.425 1.563 0.682", "H 0.780 2.935 -0.132", "H -0.298 2.943 1.141", "H 0.237 3.795 -1.964"], "the products' complex": ["Si -2.934 0.578 0.704", "O -1.487 1.171 0.102", "Si -0.821 1.448 -1.395", "Si 0.279 3.523 -1.372", "Si 1.853 -0.029 -2.003", "O 0.229 0.209 -1.707", "O -0.400 -0.660 2.607", "S 0.748 0.264 2.595", "O 0.142 1.692 2.212", "O 1.337 0.485 3.898", "O 1.706 -0.080 1.546", "O -0.381 -2.796 1.080", "O -1.163 -2.232 -1.279", "O 2.181 -2.803 1.060", "H -3.098 1.145 2.058", "H -2.896 -0.897 0.748", "H -4.024 1.031 -0.191", "H -1.919 1.352 -2.384", "H 1.195 3.611 -0.207", "H 1.057 3.683 -2.627", "H -0.742 4.598 -1.283", "H 2.076 0.003 -3.467", "H 2.220 -1.352 -1.463", "H 2.626 1.055 -1.355", "H -0.909 -2.911 -1.924", "H -0.446 1.597 1.417", "H 0.636 -2.935 1.016", "H -0.479 -1.963 1.643", "H -0.669 -1.426 -1.538", "H -0.714 -2.580 0.126", "H 2.580 -2.952 0.187", "H 2.218 -1.830 1.197"], "saddle 3": ["Si 0.402 -1.427 -2.544", "O -0.161 -0.184 -1.594", "Si -1.423 0.021 -0.510", "Si -2.622 1.704 -1.714", "Si -1.184 1.436 1.449", "O -0.236 -0.906 0.866", "O 0.680 -2.265 0.671", "S 2.145 -1.978 1.273", "O 2.753 -3.287 1.112", "O 1.979 -1.521 2.638", "O 2.767 -0.962 0.408", "O 1.470 2.073 -1.610", "O -1.679 -1.960 2.715", "O 2.757 1.571 0.460", "H -0.319 -2.675 -2.206", "H 1.856 -1.581 -2.337", "H 0.143 -1.073 -3.960", "H -2.368 -1.121 -0.482", "H -3.971 1.933 -1.125", "H -2.802 1.307 -3.141", "H -1.898 3.007 -1.699", "H -0.027 2.304 1.116", "H -2.426 2.256 1.432", "H -1.012 0.887 2.814", "H -1.300 -1.814 3.598", "H 2.309 1.936 1.244", "H 0.851 1.312 -1.692", "H -0.812 -1.310 1.622", "H 2.192 1.838 -0.402", "H -1.699 -2.926 2.609", "H 0.906 2.861 -1.537", "H 2.732 0.546 0.529"]}, "run_times": ["search by a learned potential (OrbMol-v2) plus a model of solvation (32 atoms): 813 s on 32 vCPUs (Intel Xeon).", "convergence of saddles, with the descents to their ends, by B3LYP-D4 in C-PCM water, in PySCF, 5 runs (32 atoms): 793 to 2,195 s each on 16 vCPUs (AMD EPYC, Intel Xeon).", "relaxation of the lowest candidates by B3LYP-D4 in C-PCM water, in PySCF, 4 runs (32 atoms): 443 to 1,048 s each on 16 vCPUs (AMD EPYC, Intel Xeon).", "vibrations by B3LYP-D4 in C-PCM water, in PySCF, 6 runs (32 atoms): 1,404 to 1,710 s each on 32 vCPUs (AMD EPYC, Intel Xeon).", "def2-TZVPD single points in PySCF, in four functionals in SMD water, and in ωB97M-V also in C-PCM and a vacuum, 8 runs (32 atoms): 1,026 to 1,720 s each on 8 vCPUs (AMD EPYC, Intel Xeon).", "search by a learned potential (OrbMol-v2) plus a model of solvation, 3 runs (15 to 17 atoms): 148 to 750 s each on 16 vCPUs (AMD EPYC).", "relaxation of the lowest candidates by B3LYP-D4 in C-PCM water, in PySCF, 4 runs (7 to 16 atoms): 51 to 212 s each on 4 vCPUs (AMD EPYC).", "vibrations by B3LYP-D4 in C-PCM water, in PySCF, 3 runs (15 to 17 atoms): 169 to 281 s each on 16 vCPUs (AMD EPYC, Intel Xeon).", "relaxation of the lowest candidates by B3LYP-D4 in C-PCM water, in PySCF (17 atoms): 199 s on 8 vCPUs (AMD EPYC).", "search by a learned potential (OrbMol-v2) plus a model of solvation, 2 runs (7 to 8 atoms): 141 to 193 s each on 4 vCPUs (AMD EPYC).", "vibrations by B3LYP-D4 in C-PCM water, in PySCF, 2 runs (7 to 8 atoms): 86 to 151 s each on 4 vCPUs (AMD EPYC).", "def2-TZVPD single points in PySCF, in four functionals in SMD water, and in ωB97M-V also in C-PCM and a vacuum, 5 runs (7 to 17 atoms): 83 to 347 s each on 4 vCPUs (AMD EPYC)."]}